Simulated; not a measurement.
{"material": "amorphous Fe₆₀Y₁₉B₁₄Si₇", "nominal_atomic_percent": {"B": 14.0, "Fe": 60.0, "Si": 7.0, "Y": 19.0}, "how_its_cells_were_made": "The learned potential PET-OMat-S 1.0 cooled 4 melts of about 100 atoms (starting temperature 3000 to 3200 K) at 82 to 89 K/ps, with its pressure corrected to DFT's, to 45% of their starting temperature, and then to 300 K in a few ps. VASP, in r²SCAN at one k-point, with collinear spin from a ferromagnetic start, then relaxed each glass's atoms and volume at 0 K. So fast a quench leaves more disorder than a real glass has, and the composition may really crystallise or unmix.", "cell": "Number 1 of 4. One cell's values scatter about the glass's.", "atoms_in_the_cell": {"B": 14, "Fe": 59, "Si": 7, "Y": 18}, "structure": {"method": "A learned potential's quench, relaxed in r²SCAN by VASP.", "cubic_cell_side_angstrom": 11.171, "positions_angstrom": {"B": [[3.51, 1.47, 10.67], [10.69, 6.43, 10.48], [9.98, 4.85, 7.55], [1.95, 1.91, 7.9], [3.03, 8.74, 5.31], [8.02, 3.88, 9.97], [4.26, 11.11, 10.96], [7.36, 7.93, 5.76], [9.03, 7.95, 2.2], [1.91, 2.08, 6.18], [10.91, 4.07, 4.12], [0.3, 5.07, 2.84], [1.66, 0.53, 5.26], [8.65, 8.44, 6.74]], "Fe": [[7.14, 1.92, 9.15], [1.36, 9.77, 4.06], [5.35, 7.45, 8.71], [6.83, 6.2, 4.77], [0.5, 3.41, 7.27], [8.25, 9.39, 0.94], [7.46, 8.29, 3.57], [10.61, 10.97, 4.98], [8.92, 7.26, 11.06], [7.98, 4.93, 0.65], [9.52, 3.11, 8.75], [7.1, 7.07, 1.49], [1.74, 1.93, 0.63], [10.89, 8.61, 10.86], [8.96, 9.5, 9.64], [0.24, 2.17, 4.95], [3.28, 0.55, 6.83], [2.29, 5.37, 7.68], [8.7, 6.26, 6.36], [1.29, 6.8, 0.16], [10.85, 9.09, 2.07], [4.01, 1.05, 1.66], [11.12, 0.26, 2.77], [8.11, 9.92, 5.29], [2.43, 2.95, 9.51], [2.08, 0.89, 3.11], [3.41, 1.96, 4.72], [4.4, 5.17, 9.09], [1.79, 7.33, 6.07], [2.41, 0.23, 9.17], [4.76, 0.54, 8.98], [9.14, 5.49, 9.37], [7.34, 3.78, 5.0], [9.27, 0.63, 8.93], [3.48, 3.19, 7.2], [9.82, 10.1, 7.15], [7.91, 2.43, 0.28], [7.21, 0.59, 1.64], [0.69, 2.92, 2.67], [6.07, 3.99, 10.7], [0.42, 0.73, 7.12], [8.82, 10.37, 3.04], [0.1, 5.56, 5.99], [5.5, 8.94, 5.03], [7.83, 7.46, 8.4], [1.97, 4.84, 1.58], [9.59, 3.97, 5.7], [3.79, 3.48, 0.27], [5.51, 1.76, 7.05], [3.49, 10.57, 4.57], [3.96, 9.46, 7.07], [1.43, 9.79, 6.58], [6.85, 6.07, 10.07], [5.61, 1.64, 0.06], [7.07, 10.98, 10.5], [10.72, 6.69, 1.57], [0.35, 1.78, 9.35], [4.71, 9.5, 9.84], [0.35, 5.01, 9.03]], "Si": [[4.83, 2.85, 9.16], [0.18, 10.32, 9.03], [5.33, 7.07, 3.16], [3.06, 2.97, 2.48], [5.09, 3.47, 5.41], [6.77, 8.45, 10.47], [2.4, 5.13, 10.28]], "Y": [[8.66, 1.5, 6.44], [10.75, 7.53, 8.06], [2.02, 10.08, 0.72], [6.92, 4.46, 7.64], [2.27, 4.46, 4.8], [2.26, 7.31, 3.05], [10.34, 8.07, 4.73], [4.52, 6.55, 6.16], [8.92, 5.5, 3.25], [5.76, 3.97, 2.51], [10.04, 0.39, 0.33], [9.0, 2.23, 3.14], [6.0, 0.68, 4.34], [4.45, 6.66, 0.36], [10.69, 3.91, 0.28], [2.51, 8.04, 9.02], [5.35, 9.64, 1.77], [6.72, 10.09, 7.66]]}}, "density": {"method": "The volume that VASP's r²SCAN gave after the learned potential's quench.", "known_error": "Against 31 measured amorphous metals it was 3% high on average, and its root-mean-square error in a change was 9%.", "g_per_cm3": 6.25}}